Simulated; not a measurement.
{"formula": "C12H16Cl2N2O", "space_group": "P-1", "property": "band gap", "method": {"name": "HSE06, without phonons or spin–orbit coupling, but for the values that name the coupling", "program": "dft", "known_error": ""}, "notes": ["Coordinates of k are in the reciprocal axes of the conventional cell."], "structure": {"cell": {"a": 7.243, "b": 7.846, "c": 12.697, "alpha": 78.85, "beta": 73.88, "gamma": 68.7}, "sites": [["C", "2i", 0.0713, 0.2639, 0.4967], ["C", "2i", 0.1017, 0.2526, 0.6799], ["C", "2i", 0.1044, 0.7834, 0.462], ["C", "2i", 0.1449, 0.8262, 0.1652], ["C", "2i", 0.1682, 0.9968, 0.1261], ["C", "2i", 0.1742, 0.8127, 0.35], ["C", "2i", 0.1786, 0.2811, 0.5677], ["C", "2i", 0.1881, 0.4993, 0.1356], ["C", "2i", 0.1991, 0.688, 0.0967], ["C", "2i", 0.2492, 0.0296, 0.0153], ["C", "2i", 0.2791, 0.7322, 0.9863], ["C", "2i", 0.3743, 0.3206, 0.5271], ["H", "2i", 0.0304, 0.5005, 0.1603], ["H", "2i", 0.1281, 0.2839, 0.4083], ["H", "2i", 0.1198, 0.1014, 0.1818], ["H", "2i", 0.1763, 0.2631, 0.7405], ["H", "2i", 0.1853, 0.7956, 0.5186], ["H", "2i", 0.2285, 0.6394, 0.7356], ["H", "2i", 0.2603, 0.4389, 0.2053], ["H", "2i", 0.2668, 0.4123, 0.0686], ["H", "2i", 0.2815, 0.815, 0.695], ["H", "2i", 0.2742, 0.1575, 0.975], ["H", "2i", 0.3097, 0.8498, 0.3109], ["H", "2i", 0.3281, 0.6346, 0.9255], ["H", "2i", 0.3721, 0.9175, 0.8649], ["H", "2i", 0.3835, 0.3969, 0.4455], ["H", "2i", 0.3952, 0.395, 0.5848], ["H", "2i", 0.4988, 0.1895, 0.5202], ["O", "2i", 0.1768, 0.7622, 0.6978], ["N", "2i", 0.0706, 0.7921, 0.2819], ["N", "2i", 0.302, 0.8966, 0.9499], ["Cl", "2i", 0.362, 0.3822, 0.8301], ["Cl", "2i", 0.4831, 0.0895, 0.2871]], "relaxed_in": "r²SCAN+rVV10", "starting_structure": "a measured one from the Crystallography Open Database"}, "values": {"band_gap_eV": 3.36, "gap_type": "direct", "valence_top_at": "zone-boundary point k = (0.5, 0.5, 0.5)", "conduction_bottom_at": "zone-boundary point k = (0.5, 0.5, 0.5)", "least_direct_gap_eV": 3.36, "band_gap_with_spin_orbit_eV": 3.35}, "ground_state": {"method": "r²SCAN+rVV10", "program": "dft", "energy_above_hull_meV_per_atom": 188, "band_gap_eV": 2.47, "magnetic_order": "none"}, "notes_on_the_results": {"notes": ["The gap with spin–orbit coupling is HSE06's, less the 0.01 eV that the coupling takes from the gap in r²SCAN on this structure."]}, "run_times": {"this_property": ["HSE06 single point with band energies (66 atoms, 18 k-points, bands at 6 k-points): 63 s on 32 vCPUs (Intel Xeon).", "r²SCAN single point, 2 runs (66 atoms): 15 s (18 k-points) and 27 s (75 k-points) on 16 vCPUs (Intel Xeon).", "r²SCAN single point with band energies, 3 runs (66 atoms, 18 k-points): from 14 s (bands at 15 k-points) to 42 s (bands at 96 k-points) on 16 vCPUs (Intel Xeon), summing to 76 s.", "r²SCAN+SOC single point with band energies (66 atoms, 18 k-points, with a search for the band edges over many further k-points): 30 s on 16 vCPUs (Intel Xeon).", "Together these used 73 vCPU-minutes.", "Of these, the runs added for a study of the band edges with spin–orbit coupling (methods run: r²SCAN, r²SCAN+SOC) used 39 vCPU-minutes.", "A calculation may also rest on runs that weren't added for it."]}}